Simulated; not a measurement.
{"formula": "GaAlN2", "space_group": "I-42d", "property": "Bader charges", "method": {"name": "r²SCAN, with Bader's analysis of the density", "program": "our DFT code", "known_error": "In our tests on over 100 crystals, our DFT code's and VASP's mean charges of an element differed by 0.01 e in the median, and by about 0.3 e at most, in perchlorates, where our DFT code's match a calculation with all the electrons."}, "notes": ["A Bader charge is not an oxidation state: in a salt it's usually smaller, and in an alloy it also counts how the atoms share the space.", "Our own script averages the atoms' charges, and gives any maximum of the density on a bond between two like atoms of a non-metal or metalloid to those atoms.", "The remaining notes are on the crystal's structure and ground state.", "The gap in r²SCAN is typically 20 to 30% too narrow, by our tests."], "caution": "The crystal's structure or ground state is in some doubt; see the notes after the results.", "values": {"mean_charges_e": {"Ga": 1.63, "Al": 2.48, "N": -2.05}, "mean_basin_volumes_Å3": {"Ga": 9.2, "Al": 3.8, "N": 15.3}}, "structure": {"cell": {"a": 4.432, "c": 8.871}, "sites": [["Ga", "4a", 0, 0, 0], ["Al", "4b", 0, 0, 0.5], ["N", "8d", 0.2626, 0.25, 0.125]], "relaxed_in": "r²SCAN", "starting_structure": "a calculated one from the Alexandria database"}, "ground_state": {"method": "r²SCAN", "program": "our DFT code", "energy_above_hull_meV_per_atom": 14, "magnetic_order": "none"}, "notes_on_the_results": {"notes": ["The remaining notes are on the crystal's structure and ground state.", "Another structure of this formula, one from the Materials Project in space group P3m1, lies 6 meV per atom below the crystal."]}, "run_times": {"this_property": ["Our DFT code, r²SCAN single point with Bader charges (8 atoms, 432 k-points): 10 s on 4 vCPUs (AMD EPYC)."]}}